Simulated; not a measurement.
{"formula": "Na3Ce2PaSe6", "space_group": "C2/m", "property": "electric field gradients and quadrupole couplings", "method": {"name": "r²SCAN+rVV10", "program": "dft", "known_error": "In our tests on 74 crystals, none a known magnet or with a U, 83 quadrupole couplings lay typically 10% from the measured ones, but small ones can be far off, and in four salts with nearly degenerate d orbitals Fe's Mössbauer splittings were mostly 1.6 to 3 times too large."}, "notes": ["The gradients are for atoms at rest. Vzz is the tensor's principal value of largest size. A coupling is the size of eQVzz/h, for the isotope's tabulated quadrupole moment Q (Stone, IAEA, INDC(NDS)-0833, 2021). A site's number counts its element's sites in the structure's order.", "Spin–orbit coupling is left out, which can move the gradients at and beside Ce and Pa. In our tests it moved some heavy elements' by next to nothing, and Bi's in Bi₂Se₃ by over half.", "The gradients are those of the magnetic state, whose order, uneven filling of the orbitals or slight distortion can give a site a gradient or an asymmetry that the structure's symmetry forbids. Where it makes a site's atoms differ, the largest is given. An NQR line leaves out the hyperfine field of that order, which would split it.", "The remaining notes are on the crystal's structure and ground state.", "Few compounds of Pa have been made, so a missing competing phase is likelier than usual.", "r²SCAN leaves the 4f electron of trivalent Ce at the Fermi level, which can make an insulator a metal. A partly filled 4f shell has several states in r²SCAN, and a calculation can end in one that is up to 0.1 eV per atom above the lowest.", "A partly filled 5f shell has several states in r²SCAN, and a calculation can end in one that is up to 0.1 eV per atom above the lowest, with another gap and another ranking of the magnetic orders.", "r²SCAN puts the filled 5f levels of protactinium too high and the empty ones too low, which can close a gap.", "r²SCAN+rVV10 can give a metal moments that are too large, or that the real one lacks, and can choose the wrong order."], "caution": "Some of these results are doubtful; see the notes after them.", "structure": {"cell": {"a": 7.372, "b": 12.761, "c": 7.309, "beta": 109.71}, "sites": [["Na", "2a", 0, 0, 0], ["Na", "4g", 0, 0.3322, 0], ["Ce", "4h", 0, 0.1679, 0.5], ["Pa", "2d", 0, 0.5, 0.5], ["Se", "4i", 0.2538, 0, 0.7395], ["Se", "8j", 0.2439, 0.3381, 0.7429]], "relaxed_in": "r²SCAN+rVV10", "starting_structure": "a calculated one from the Alexandria database"}, "values": {"sites": {"Na1": {"Vzz_1e21_V_per_m2": 0.28, "asymmetry": 0.34, "Vzz_axis": "towards a neighbouring Se", "isotope": "23Na", "quadrupole_coupling_size_MHz": 0.715, "highest_NQR_line_MHz": 0.364}, "Na2": {"Vzz_1e21_V_per_m2": -0.13, "asymmetry": 0.07, "Vzz_axis": "towards a neighbouring Se", "isotope": "23Na", "quadrupole_coupling_size_MHz": 0.327, "highest_NQR_line_MHz": 0.164}, "Ce": {"Vzz_1e21_V_per_m2": null}, "Pa": {"Vzz_1e21_V_per_m2": null}, "Se1": {"Vzz_1e21_V_per_m2": -0.44, "asymmetry": 0.01}, "Se2": {"Vzz_1e21_V_per_m2": 0.43, "asymmetry": 0.4}}}, "ground_state": {"method": "r²SCAN+rVV10", "program": "dft", "energy_above_hull_meV_per_atom": 24, "magnetic_order": "antiferromagnetic"}, "notes_on_the_results": {"notes": ["In 10²¹ V/m², Vzz comes out as +2.47 (asymmetry 0.18) at Ce and +6.43 (asymmetry 0.38) at Pa. That isn't given as a value, since the f shell may be partly filled, and this calculation can't be relied on for which of its orbitals are filled.", "At Se1 and Se2, a coarser mesh of k-points may change the gradient by up to a quarter, or by 0.04 × 10²¹ V/m² where it is small.", "The remaining notes are on the crystal's structure and ground state.", "The ground state's moments on protactinium are the spins alone, without the orbital moments that spin–orbit coupling brings. The real moments on protactinium, and their order, may be quite different, or they may vanish.", "Spin–orbit coupling takes the ground state's density of states at the Fermi level from 0.52 to 0.99 per eV per atom. So large a change may come from a sharp peak, and is then unreliable."]}, "run_times": {"this_property": ["r²SCAN+rVV10 single point with electric field gradients, with its SCF unconverged, 2 runs (24 atoms, spin-polarised): 27 min (144 k-points) and 31 min (300 k-points) on 16 vCPUs (Intel Xeon).", "r²SCAN+rVV10 single point with electric field gradients, 2 runs (24 atoms, spin-polarised): 9.3 min (144 k-points) and 26 min (300 k-points) on 16 vCPUs (Intel Xeon).", "Together these used 25 vCPU-hours."]}}